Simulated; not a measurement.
{"formula": "PdIn", "space_group": "Pm-3m", "property": "relaxed structure and ground state", "method": {"name": "B3LYP", "program": "dft", "in_general": "The crystal is relaxed with density functional theory in a plane-wave PAW code, using B3LYP, a hybrid functional that was fitted to molecules, with a fifth of exact exchange, with spin. DFT starts from a learned potential's guess (PET-MAD or PET-OMat) where that lies near the starting structure, and from the starting structure too where the guess goes far. A few collinear magnetic orders are tried wherever a moment survives, and the relaxation keeps the starting symmetry unless such an order lowers it. All this is at 0 K, for perfectly ordered crystals, without zero-point energy, spin–orbit coupling, a Hubbard U or long-range dispersion forces. Here r²SCAN relaxes each crystal first and searches its magnetic orders. B3LYP then relaxes it again on a coarser k-mesh, and its energy is corrected to the usual mesh by the change that r²SCAN shows between the two. In HSE06, where we tested it, that leaves an error of about 2 meV per atom in an insulator, and up to 20 in a metal. Where both functionals give a crystal no moments and a gap of over 0.15 eV, and r²SCAN shows that the coarser mesh displaces its structure, that is corrected in the same way."}, "notes": ["B3LYP began from r²SCAN's result, and ran on a coarser k-mesh. Its energy is corrected to the usual mesh by the change that r²SCAN shows between the two, which in a metal leaves it uncertain by 5 to 20 meV per atom."], "values": {"volume_Å3_per_atom": 18.48, "density_g_per_cm3": 9.94, "formation_energy_eV_per_atom": -0.567, "band_gap_eV": 0.0, "magnetic_order": "none"}, "structure": {"cell": {"a": 3.331}, "sites": [["Pd", "1a", 0, 0, 0], ["In", "1b", 0.5, 0.5, 0.5]], "relaxed_in": "B3LYP", "starting_structure": "a calculated one from the Materials Project", "before_relaxation": {"space_group": "Pm-3m", "cell": {"a": 3.272}, "sites": [["Pd", "1a", 0, 0, 0], ["In", "1b", 0.5, 0.5, 0.5]]}}, "notes_on_the_results": {"notes": ["Relaxed PdIn: space group Pm-3m, 2 atoms in the primitive cell, 18.48 Å³ per atom, 9.94 g/cm³", "Neighbours: Pd has 8 In at 2.88 Å and 6 Pd at 3.33 Å. In has 8 Pd at 2.88 Å and 6 In at 3.33 Å.", "Formation energy: −0.567 eV per atom, from fcc Pd (space group Fm-3m, ferromagnetic in the lowest state that our search found in B3LYP, unlike the real metal) and tetragonal In (space group I4/mmm).", "Magnetism: no moments. No lower state with moments came from a search in r²SCAN, or from a start with high spins in B3LYP.", "r²SCAN had relaxed the crystal to 17.44 Å³ per atom.", "Band gap (B3LYP): none, so it is a metal."]}, "run_times": {"this_calculation": ["r²SCAN single point, 6 runs (2 atoms): from 3 s (1,372 k-points) to 6 s (1,458 k-points, spin-polarised, light settings) on 4 vCPUs (AMD EPYC), summing to 26 s.", "r²SCAN relaxation, 2 runs (2 atoms, 5 steps): 7 s (2,916 k-points) and 10 s (6,912 k-points) on 4 vCPUs (AMD EPYC).", "B3LYP single point, 3 runs (2 atoms, 1,372 k-points): from 22 s to 66 s (spin-polarised) on 16 vCPUs (AMD EPYC), summing to 2.3 min.", "B3LYP relaxation (2 atoms, 1,372 k-points, 5 steps): 3.4 min on 16 vCPUs (Intel Xeon).", "Together these used 94 vCPU-minutes."]}}